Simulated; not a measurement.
{"title": "On bare β-Ga₂O₃(010), one Ga atom takes 1 acac", "sort": "removal by an acid", "process": "A model of a step in thermal atomic layer etching. Materials and reagents are varied systematically, so this pair needn't be a known or workable etch.", "surface": "bare β-Ga₂O₃(010). The reacting atom is one of the top Ga atoms, chosen for its low coordination. It starts with 3 O as neighbours.", "notation": "Each energy is that of its equation's right side less the left, so it's negative where energy is released. What isn't in square brackets is a gas. acac is acetylacetonate.", "series": [{"series": "On oxides, a metal atom takes 1 acac", "what_changes": "the surface", "here": "bare β-Ga₂O₃(010)"}, {"series": "On bare β-Ga₂O₃(010), one Ga atom takes 1 of an anionic ligand", "what_changes": "the ligand", "here": "acac"}, {"series": "On bare β-Ga₂O₃(010), one Ga atom takes one acac after another", "what_changes": "their number", "here": 1}], "method": {"slab": "The slab was cut from the bulk crystal, with 6 planes, of which the lowest 2 are held. Its back is bare and relaxed. For this record DFT relaxed all but the 40 held atoms of the slab's 120 (Ga₄₈O₇₂), in a periodic cell of 11.59 by 12.21 Å at 104° (1.37 nm²) that is 27.5 Å high.", "dft": "Plane-wave PAW DFT in our DFT code, with a cutoff of 570 eV (around which the plane waves fade out), the Γ point alone, Gaussian smearing of 0.02 eV and a dipole correction. Each gas is one molecule in a box, at the same cutoff. Structures were converged on r²SCAN+rVV10's own forces, to 0.03 eV/Å unless a doubt says otherwise, by our optimiser, in which a learned potential only chooses the next point. Each energy is then a single point with a search for lower electronic states, magnetic ones included. The values in HSE06-D3(BJ), rev-vdW-DF2, RPBE and ωB97M-V are such single points on r²SCAN+rVV10's structures, and not those methods' own minima or saddles. RPBE has no dispersion term, so can put a state that dispersion binds, as it does a large adsorbed molecule, far too high. VASP 6.6.1 repeated r²SCAN+rVV10's single points, with its own PAW datasets and a cutoff of 600 eV.", "search": "Each changed surface was searched with the potential PET-MAD-S 1.6, learned from r²SCAN without spin, with D3(BJ) added, in 432 relaxations from random starts, short hot dynamics, ligands placed anew, hops of anions and hops of protons. Only forms in which every ligand is whole and bonded to the reacting atom, and no other metal atom has moved by over 1.6 Å, were counted. Those counts include a deeper search, from new starts and with more moves of anions, for the surface with 1 acac on its Ga atom and 1 H on its O atoms. Molecules' shapes and spins were searched with the learned potential OrbMol-v2. DFT relaxed the lowest one or few of each, and its own lowest is given. A lower form may exist."}, "known_errors": ["This sort missed our check against whether acetylacetone etches oxide powders continuously, a little or not at all, which tests only an order. Over 9 cases, the energy of an atom's whole removal from one flat face in r²SCAN+rVV10 put 7 of 20 like pairs (35%) in the measured order, where the mark was 75% and chance gives 50%. So these energies alone don't tell which oxides an acid etches. No other acid was tested. Split afterwards, 4 of 6 pairs of one valence were right, but only 3 of the other 14. The likely reason is that these energies lack the entropy of the gas that is used up, and so favour a metal that takes more ligands.", "A search with twice the effort and another seed led DFT to a form of one of the changed surfaces over 0.1 eV lower in 11 of 46 repeated cases (by up to 1.33 eV). Those repeats were made without any deeper search. On halides, slabs with 1.5 to 2.1 times the atoms changed 12 cases' energies by 0.076 eV on average (2.1% of their mean size), and by at most 0.22. VASP, on the same structures and where it found the same total moments, changed 26 cases' energies by 0.035 eV on average (1.3% of their mean size), and by at most 0.18. A finer k-mesh changed 24 cases' energies by 0.007 eV on average (0.2% of their mean size), and by at most 0.08.", "With two or more ligands on the atom, one search alone can miss a far lower form. ", "Molecules and crystals passed our check of the changes between like cases, against measured or tabulated enthalpies, which include the vibrations that these energies lack. r²SCAN+rVV10's mean errors, with their shares of the enthalpies' mean size, were 0.17 eV (5%) for 19 sublimations of halides, 0.10 eV (9%) for 13 gaseous dimers and adducts, 0.31 eV (33%) for 9 gas reactions that each exchange two to four F for Cl (half of it from InF₃ alone) and 0.33 eV (35%) for 4 reactions that form gaseous acetylacetonates. In the first two groups its values mostly lie above the enthalpies. On r²SCAN+rVV10's structures the four shares were 4, 8, 50 and 52% in HSE06-D3(BJ); 11, 10, 39 and 46% in rev-vdW-DF2; 43, 42, 41 and 53% in RPBE; 4, 5, 35 and 24% in ωB97M-V.", "Energies are electronic ones, extrapolated to no smearing, with no zero-point, thermal or entropy terms and no spin–orbit coupling. They hold for this slab and coverage, and the slab's size wasn't varied for this case.", "These are differences between minima. No barrier was calculated, nor any decomposition of the ligands, and each gas is the one written molecule, though some would condense or form larger ones."], "values": [{"quantity": "energy to take up the last ligand from its acid", "definition": "[the starting surface] + Hacac → [the surface with 1 acac on its Ga atom and 1 H on its O atoms]", "eV": {"r²SCAN+rVV10": -3.84, "HSE06-D3(BJ)": -3.82, "rev-vdW-DF2": -3.28, "RPBE": -2.25, "ωB97M-V": -3.91, "r²SCAN+rVV10 in VASP": -3.82}, "agreement": "The 4 methods with dispersion agree on the sign, and span 0.63 eV, or 16% of r²SCAN+rVV10's value. RPBE, without dispersion, has the same sign as r²SCAN+rVV10."}], "notes": ["With 1 acac, 1 of the surface's own O has changed site. That state's energy includes this, on which the methods can differ much."], "states": {"about": "All of these are r²SCAN+rVV10's, unless a key names another method. An atom's number is its place in the cell, and a bonded neighbour is any atom within about 1.3 times the sum of the covalent radii. A slab's gap and edges are those of the whole thin slab at its k-points, surface states and underside included, so they aren't the material's own. The dipole is the whole cell's, and is positive where its positive end is on top. Numbers differ from state to state. Positions are those of the reacting atom, its ligands and their bonded neighbours, or of the atoms around a vacancy, with the vacuum along +z.", "each": [{"state": "the starting surface", "formula": "Ga₄₈O₇₂", "bonded_neighbours_Å": {"Ga104": "O111 1.73, O116 1.79, O98 1.83"}, "bonds_that_tie_it_to_the_surface_Å": {"Ga104": [1.73, 1.79, 1.83]}, "bader_charges_e": {"Ga104": 1.85}, "gap_eV": {"r²SCAN+rVV10": 1.92, "HSE06-D3(BJ)": 3.11}, "band_edges_from_the_vacuum_eV": {"r²SCAN+rVV10": {"highest_filled": -6.41, "lowest_empty": -4.48}, "HSE06-D3(BJ)": {"highest_filled": -7.19, "lowest_empty": -4.08}}, "dipole_e_Å": 0.0, "positions_Å": "O98 4.44 11.78 12.22; Ga104 4.29 10.41 13.43; O111 2.68 9.92 13.80; O116 5.84 9.57 13.76"}, {"state": "the surface with 1 acac on its Ga atom and 1 H on its O atoms", "formula": "Ga₄₈C₅H₈O₇₄", "other_starts_relaxed_by_dft_lie_higher_by_eV": [0.0, 0.0, 0.49, 0.49, 0.49, 0.61], "bonded_neighbours_Å": {"Ga104": "O116 1.79, O98 1.80, O122 1.89, O128 1.94", "H121": "O111 0.97"}, "bonds_that_tie_it_to_the_surface_Å": {"Ga104": [1.79, 1.8]}, "ligands'_bonds_to_metal_atoms_Å": ["acac: O122–Ga104 1.89, O128–Ga102 2.07, O128–Ga104 1.94"], "rise_from_its_starting_place_Å": 0.27, "bader_charges_e": {"Ga104": 1.97, "O122": -1.24, "O128": -1.26, "sum over the ligands": -0.6}, "gap_eV": {"r²SCAN+rVV10": 1.87, "HSE06-D3(BJ)": 3.0}, "band_edges_from_the_vacuum_eV": {"r²SCAN+rVV10": {"highest_filled": -4.94, "lowest_empty": -3.07}, "HSE06-D3(BJ)": {"highest_filled": -5.72, "lowest_empty": -2.71}}, "dipole_e_Å": 1.13, "positions_Å": "O98 4.35 11.80 12.28; Ga102 7.16 13.17 13.64; Ga104 5.04 10.94 13.70; O111 -0.07 11.96 14.87; O116 6.13 9.52 13.76; H121 -0.62 12.73 15.09; O122 3.61 10.59 14.88; C123 3.56 10.99 16.09; C124 2.35 10.56 16.84; C125 4.53 11.79 16.72; C126 5.70 12.28 16.15; C127 6.59 13.22 16.89; O128 6.11 11.97 14.95; H129 2.36 10.89 17.88; H130 2.28 9.47 16.80; H131 1.46 10.95 16.33; H132 4.33 12.09 17.73; H133 7.63 12.89 16.80; H134 6.31 13.32 17.93; H135 6.52 14.20 16.41"}, {"state": "Hacac", "formula": "C₅H₈O₂", "bonded_neighbours_Å": {"H1": "O8 1.03"}, "bader_charges_e": {"H1": 0.65, "O8": -1.2}}]}, "run_times": ["r²SCAN+rVV10 relaxation in our DFT code, with the learned potential PET-MAD choosing the steps, 8 runs (120 to 135 atoms): 43 to 104 s each on 16 vCPUs (AMD EPYC, Intel Xeon).", "r²SCAN+rVV10 single point in our DFT code, with a search for lower electronic states, 8 runs (120 to 135 atoms): 66 to 149 s each on 16 vCPUs (AMD EPYC).", "search for low forms with the learned potential PET-MAD and D3(BJ), 4 runs (122 to 135 atoms): 1,734 to 3,178 s each on 16 vCPUs (AMD EPYC, Intel Xeon).", "search for low forms with the learned potential PET-MAD and D3(BJ) (120 atoms): 2,287 s on 32 vCPUs (AMD EPYC).", "rev-vdW-DF2 single point in our DFT code, with a search for lower electronic states, 2 runs (120 to 135 atoms): 42 to 68 s each on 16 vCPUs (AMD EPYC).", "RPBE single point in our DFT code, with a search for lower electronic states, 2 runs (120 to 135 atoms): 30 to 104 s each on 16 vCPUs (AMD EPYC, Intel Xeon).", "HSE06-D3(BJ) single point in our DFT code, with a search for lower electronic states (120 atoms): 12 s on one H200.", "ωB97M-V single point in our DFT code, with a search for lower electronic states (120 atoms): 27 s on one H200.", "HSE06-D3(BJ) single point in our DFT code, with a search for lower electronic states (135 atoms): 18 s on one H100.", "ωB97M-V single point in our DFT code, with a search for lower electronic states (135 atoms): 45 s on one H100.", "search for a molecule's low forms with the learned potential OrbMol-v2 (15 atoms): 105 s on 8 vCPUs (AMD EPYC).", "r²SCAN+rVV10 relaxation of a molecule in our DFT code, with the learned potential OrbMol-v2 choosing the steps (15 atoms): 28 s on 16 vCPUs (AMD EPYC).", "r²SCAN+rVV10 single point of a molecule in our DFT code, with a search for lower electronic states (15 atoms): 48 s on 8 vCPUs (AMD EPYC).", "rev-vdW-DF2 single point of a molecule in our DFT code, with a search for lower electronic states (15 atoms): 30 s on 8 vCPUs (AMD EPYC).", "RPBE single point of a molecule in our DFT code, with a search for lower electronic states (15 atoms): 18 s on 8 vCPUs (AMD EPYC).", "HSE06-D3(BJ) single point of a molecule in our DFT code, with a search for lower electronic states (15 atoms): 13 s on one H200.", "ωB97M-V single point of a molecule in our DFT code, with a search for lower electronic states (15 atoms): 21 s on one H200."]}